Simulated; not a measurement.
{"formula": "Ta3H2", "space_group": "C2/m", "property": "relaxed structure and formation energy", "method": {"name": "r²SCAN", "program": "dft", "known_error": "On compounds other than oxides and halides in our tests, it missed measured formation enthalpies by 0.06 eV per atom and volumes by 1.6% on average. Its competing phases and elements may have used any of our builds. Put on one zero, their energies agreed within 0.13 meV per atom in nine of ten, but about one magnetic run in fifty ended in another state."}, "notes": ["A learned potential took the relaxation's first steps, and DFT finished it. No distortion of lower symmetry was looked for, except any that an order of spins or orbitals brings, so the crystal may be unstable against one.", "The values with spin–orbit coupling rest on a further run, with no atom moved. All the others leave it out.", "The hull is built from a list of measured and predicted phases of these elements, in the same method. Most of those were relaxed by a learned potential and then loosely by DFT, which in a few left the potential's cell as it was.", "In our tests the cohesive energies of 22 transition metals missed by 0.4 eV per atom on average, and a compound carries its elements' errors in proportion.", "The states at the Fermi level are averaged over about 0.1 eV.", "The formation energy leaves out zero-point energy, which matters with so much hydrogen.", "A label such as Ta1 counts that element's sites, in the structure's order.", "The formation energy is relative to bcc Ta and H₂ molecules.", "Our list of phases has no other structure of this formula, so none was compared."], "structure": {"cell": {"a": 8.453, "b": 4.797, "c": 2.906, "beta": 91.11}, "sites": [["Ta", "2a", 0, 0, 0], ["Ta", "4i", 0.3261, 0, 0.3279], ["H", "4h", 0, 0.2605, 0.5]], "relaxed_in": "r²SCAN", "before_relaxation": {"source": "a calculated one from the Alexandria database", "space_group": "C2/m", "cell": {"a": 8.47, "b": 4.827, "c": 2.915, "beta": 91.01}, "sites": [["Ta", "2a", 0, 0, 0], ["Ta", "4i", 0.3257, 0, 0.327], ["H", "4h", 0, 0.2611, 0.5]]}}, "values": {"formation_energy_eV_per_atom": -0.197, "energy_above_hull_meV_per_atom": 12, "cohesive_energy_eV_per_atom": 5.91, "band_gap_eV": 0.0, "states_at_fermi_level_per_eV_per_atom": 0.38, "unenhanced_sommerfeld_coefficient_mJ_per_K2_per_mol_of_atoms": 0.89, "density_g_per_cm3": 15.36, "volume_Å3_per_atom": 11.78, "magnetic_order": "none", "formation_energy_with_spin_orbit_eV_per_atom": -0.204, "band_gap_with_spin_orbit_eV": 0.0, "states_at_fermi_level_with_spin_orbit_per_eV_per_atom": 0.39, "dimensions_of_bonding": 3, "is_polar": false, "nearest_neighbours_Å": {"Ta–H": 1.92}, "neighbours": {"Ta1": "4 H at 1.92 Å and 14 Ta (8 at 2.90 to 2.98 and 6 at 3.41 Å)", "Ta2": "2 H at 1.92 Å (73° apart) and 13 Ta at 2.90 to 3.41 Å", "H": "4 Ta at 1.92 Å"}, "lowest_mixture_of_other_formulas": [{"formula": "Ta4H3", "space_group": "Pccm", "share_of_atoms": 0.7, "formation_energy_eV_per_atom": -0.218, "structure_is_by_analogy": true}, {"formula": "Ta2H", "space_group": "C222", "share_of_atoms": 0.3, "formation_energy_eV_per_atom": -0.189, "structure_is_from": "the Materials Project"}], "energy_above_that_mixture_meV_per_atom": 12}, "notes_on_the_results": {"notes": ["Through its 4 H, Ta1 shares edges with 2 Ta, and corners with 8 Ta (Ta–H–Ta 102 to 125°). Through its 2 H, Ta2 shares an edge with 1 Ta, and corners with 4 Ta (Ta–H–Ta 102 to 125°).", "The relaxed crystal is itself among the listed phases, one from Alexandria.", "No lower state came from starting with parallel spins."]}, "run_times": {"relaxation_and_ground_state": ["The learned potential PET-MAD, first guess at the structure, which DFT may not use (5 atoms): 20 s on 4 vCPUs (AMD EPYC).", "r²SCAN single point, 5 runs (5 atoms): from 8 s (144 k-points, spin-polarised) to 28 s (1,536 k-points) on 4 vCPUs (Intel Xeon), summing to 80 s.", "r²SCAN relaxation, 2 runs (5 atoms): 8 s (648 k-points, 7 steps) and 10 s (1,536 k-points, 5 steps) on 16 vCPUs (Intel Xeon).", "r²SCAN single point with band energies (5 atoms, 720 k-points, bands at 978 k-points): 8 s on 16 vCPUs (Intel Xeon).", "r²SCAN single point with density of states (5 atoms, 300 k-points, 2,400-point k-mesh for the density of states): 14 s on 4 vCPUs (Intel Xeon).", "r²SCAN+SOC single point with density of states (5 atoms, 300 k-points, 2,400-point k-mesh for the density of states): 33 s on 16 vCPUs (Intel Xeon).", "Together these used 23 vCPU-minutes."]}}